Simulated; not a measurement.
{"material": "amorphous Sb₃₁As₁₃Se₅₆", "nominal_atomic_percent": {"As": 13.0, "Sb": 31.0, "Se": 56.0}, "how_its_cells_were_made": "A learned potential (a NEP) cooled 6 melts of about 100 atoms (starting temperature 1200 K) at 0.7 K/ps, under 0.3 GPa, and another, PET-MAD, annealed them. VASP, in r²SCAN+rVV10 without spin, then relaxed each glass's atoms and volume at 0 K. The melts were cooled under a load, which was chosen to bring six trial glasses near their measured densities. So fast a quench leaves more disorder than a real glass has, and the composition may really crystallise or unmix.", "cell": "Number 5 of 6. One cell's values scatter about the glass's.", "atoms_in_the_cell": {"As": 13, "Sb": 31, "Se": 56}, "structure": {"method": "A learned potential's quench, last relaxed in r²SCAN+rVV10 by our DFT code.", "cubic_cell_side_angstrom": 14.472, "positions_angstrom": {"As": [[0.24, 8.8, 9.82], [10.8, 6.59, 12.65], [9.61, 12.78, 0.39], [0.91, 9.66, 6.75], [5.28, 7.98, 12.58], [12.29, 5.39, 11.05], [6.63, 5.0, 7.34], [9.29, 7.87, 11.15], [10.6, 3.59, 11.01], [10.24, 4.14, 7.36], [10.92, 9.21, 9.75], [9.31, 7.32, 0.74], [12.35, 11.44, 5.0]], "Sb": [[4.24, 9.92, 1.43], [2.39, 2.22, 8.73], [13.17, 9.85, 14.12], [13.65, 4.36, 6.85], [5.89, 4.75, 10.77], [5.72, 4.09, 3.99], [4.71, 3.95, 0.28], [6.94, 10.73, 4.15], [0.91, 12.6, 1.31], [14.17, 13.13, 5.91], [3.58, 0.86, 2.54], [9.28, 10.64, 6.98], [14.29, 12.89, 12.1], [0.54, 6.32, 13.53], [6.5, 0.11, 14.06], [4.89, 0.81, 6.01], [8.96, 10.1, 12.65], [11.4, 5.72, 1.33], [1.7, 7.53, 4.06], [8.8, 7.22, 3.39], [9.78, 14.14, 11.26], [11.66, 13.64, 2.1], [10.02, 3.43, 3.98], [8.68, 1.86, 7.33], [4.6, 11.42, 11.78], [4.89, 11.53, 7.98], [5.86, 0.31, 10.08], [2.76, 1.11, 12.99], [3.03, 6.63, 8.84], [13.86, 2.51, 3.27], [12.82, 0.58, 8.69]], "Se": [[13.16, 11.35, 2.03], [2.96, 8.47, 6.18], [13.09, 3.15, 9.07], [9.53, 4.52, 12.94], [5.92, 2.06, 1.71], [10.27, 9.51, 0.42], [12.7, 11.49, 7.43], [11.32, 6.58, 3.83], [10.77, 13.28, 4.51], [11.56, 2.21, 2.1], [6.73, 9.73, 6.62], [14.33, 14.42, 14.23], [4.46, 5.59, 2.34], [14.0, 8.49, 5.11], [0.55, 0.18, 3.28], [9.36, 9.8, 4.01], [3.44, 12.97, 10.08], [13.54, 4.31, 12.82], [3.62, 7.93, 14.35], [1.91, 9.63, 2.53], [6.68, 9.54, 13.83], [9.45, 5.04, 9.43], [5.18, 5.99, 5.75], [3.35, 5.28, 11.12], [12.29, 0.67, 11.27], [8.41, 1.52, 4.72], [3.95, 13.63, 14.38], [2.57, 9.03, 10.06], [1.8, 4.18, 7.07], [4.6, 13.48, 4.06], [9.63, 0.5, 13.79], [7.48, 12.92, 1.51], [8.7, 5.54, 6.14], [1.76, 11.59, 5.62], [6.83, 12.89, 11.87], [6.26, 6.72, 8.99], [3.47, 2.68, 4.53], [4.87, 2.75, 8.45], [1.15, 11.01, 13.48], [6.71, 13.4, 7.79], [5.71, 8.65, 3.17], [10.32, 8.35, 7.56], [12.93, 2.15, 5.66], [0.38, 6.59, 8.93], [13.66, 8.06, 12.03], [12.06, 11.63, 12.5], [8.55, 4.46, 2.15], [13.8, 7.04, 1.25], [10.42, 14.45, 7.9], [5.8, 10.06, 9.89], [5.05, 2.09, 12.28], [9.4, 11.07, 9.6], [6.69, 6.09, 12.92], [8.22, 1.64, 10.6], [2.6, 0.17, 7.12], [2.26, 2.92, 0.38]]}}, "density": {"method": "The volume that VASP's r²SCAN+rVV10 gave after the learned potential's quench.", "known_error": "It was about 4% under the measured density in 32 chalcogenide glasses and films.", "g_per_cm3": 5.02}, "thermal_conductivity": {"method": "Calculated by the harmonic theory of Allen and Feldman, in r²SCAN+rVV10 without spin, by our plane-wave PAW DFT code. That relaxed the cell's atoms again at its volume, to 0.003 eV/Å, and found its force constants by perturbation theory, at 300 eV and Γ. They were interpolated to 4×4×4 wavevectors, with the long-ranged forces of the Born charges. A mode's diffusivity sums its couplings to the others by the heat flux, and we gave that sum's delta function a Gaussian's standard deviation of 0.35 meV, which is four spacings of the lower half of the modes. The modes have Bose–Einstein statistics, and the structure is frozen at every temperature. Anharmonicity, the long free paths of sound waves, any electrons' heat and a film's interfaces are left out.", "known_error": "It usually reads low, and it failed its check on changes. For about 35 chalcogenide glasses and films at room temperature, it gave a median of about 0.75 of the measured value, and 0.6 to 1.15 for eight in ten. Most bulk selenides read about 0.7, as did Ge₂Sb₂Te₅, the best-measured film, while one laboratory's films and two Te-rich glasses mostly read high. It followed the changes among bulk Ge–Ga–Se glasses, but among like tellurides it did worse than assuming none. Other temperatures are unchecked, and many such glasses soften or crystallise below 600 K.", "at_300_k_w_per_m_k": 0.162, "along_x_y_and_z_at_300_k_w_per_m_k": [0.139, 0.152, 0.194], "by_temperature_w_per_m_k": {"100 K": 0.145, "150 K": 0.155, "200 K": 0.159, "250 K": 0.161, "300 K": 0.162, "400 K": 0.163, "500 K": 0.164, "600 K": 0.164}}, "dielectric_response": {"method": "Perturbation theory in r²SCAN+rVV10 by our DFT code, on one shifted k-point, with the ions' part from the harmonic modes at Γ. One soft mode can dominate that part in a cell.", "known_error": "These weren't checked against measurements, and defect levels in a quenched cell's gap can inflate them. In 99 chalcogenide cells the electronic constant was a median 6% above that of a method in VASP, and the static one 9%. In this cell, the program warned that the k-points may be too few for this response.", "electronic_dielectric_constant": 10.6, "static_dielectric_constant": 28.5, "mean_born_charges_e": {"As": 1.15, "Sb": 3.07, "Se": -1.97}}, "run_times": ["r²SCAN+rVV10 relaxation, perturbation theory with a field and Allen–Feldman sums in our DFT code (100 atoms): 1,152 s on 16 vCPUs (AMD EPYC)."]}